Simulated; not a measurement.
{"formula": "Ti2VZnC", "space_group": "P4/mmm", "property": "electric field gradients and quadrupole couplings", "method": {"name": "r²SCAN", "program": "dft", "known_error": "In our tests on 74 crystals, none a known magnet or with a U, 83 quadrupole couplings lay typically 10% from the measured ones, but small ones can be far off, and in four salts with nearly degenerate d orbitals Fe's Mössbauer splittings were mostly 1.6 to 3 times too large."}, "notes": ["The gradients are for atoms at rest. Vzz is the tensor's principal value of largest size. A coupling is the size of eQVzz/h, for the isotope's tabulated quadrupole moment Q (Stone, IAEA, INDC(NDS)-0833, 2021).", "The remaining notes are on the crystal's structure and ground state.", "r²SCAN can give a metal moments that are too large, or that the real one lacks, and can choose the wrong order."], "caution": "Some of these results are doubtful; see the notes after them.", "structure": {"cell": {"a": 4.157, "c": 3.975}, "sites": [["Ti", "2e", 0, 0.5, 0.5], ["V", "1a", 0, 0, 0], ["Zn", "1c", 0.5, 0.5, 0], ["C", "1b", 0, 0, 0.5]], "relaxed_in": "r²SCAN", "starting_structure": "a calculated one from the Alexandria database"}, "values": {"sites": {"Ti": {"Vzz_1e21_V_per_m2": -11.8, "asymmetry": 0.1, "isotope": "49Ti", "quadrupole_coupling_size_MHz": 70.6, "highest_NQR_line_MHz": 15.1}, "V": {"Vzz_1e21_V_per_m2": -13.0, "asymmetry": 0.11, "Vzz_axis": "along c (towards a neighbouring C)", "isotope": "51V", "quadrupole_coupling_size_MHz": 16.4, "highest_NQR_line_MHz": 3.51}, "Zn": {"Vzz_1e21_V_per_m2": 0.55, "asymmetry": 0.48, "isotope": "67Zn", "quadrupole_coupling_size_MHz": 1.62, "highest_NQR_line_MHz": 0.467}, "C": {"Vzz_1e21_V_per_m2": -0.55, "asymmetry": 0.04}}}, "ground_state": {"method": "r²SCAN", "program": "dft", "energy_above_hull_meV_per_atom": 65, "magnetic_order": "antiferromagnetic"}, "notes_on_the_results": {"notes": ["By Löwdin's projections, V's d orbitals hold 3.93 electrons, and dxy + dx²−y² − (dxz + dyz)/2 − dz² is +0.01, with z along the axis of Vzz. These counts move charge from anions to cations, so they compare only between sites with like neighbours, and to about 0.03 electron. A positive imbalance makes Vzz more positive, but uneven p orbitals, which aren't counted, often outweigh it.", "At Ti, Zn and C, a coarser mesh of k-points may change the gradient by up to a quarter, or by 0.04 × 10²¹ V/m² where it is small.", "The gradients are those of the magnetic state, whose order, uneven filling of the orbitals or slight distortion can give a site a gradient or an asymmetry that the structure's symmetry forbids. Where it makes a site's atoms differ, the largest is given. Vzz runs from +0.29 to +0.55 at Zn. An NQR line leaves out the hyperfine field of that order, which would split it.", "The remaining notes are on the crystal's structure and ground state.", "In its magnetic order, a distortion shifts atoms by up to 0.01 Å, which is averaged out in the structure that is given."]}, "run_times": {"this_property": ["r²SCAN single point with electric field gradients, 2 runs (20 atoms, spin-polarised): 45 s (324 k-points) and 57 s (640 k-points) on 16 vCPUs.", "r²SCAN single point (20 atoms, 512 k-points, spin-polarised): 66 s on 16 vCPUs (AMD EPYC).", "Together these used 45 vCPU-minutes."]}}